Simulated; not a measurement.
{"formula": "FrNi(SeO4)2", "space_group": "P-1", "property": "effective masses", "method": {"name": "r²SCAN+U without spin–orbit coupling or phonons, as the bare bands' conductivity masses, averaged over each edge's carriers at 300 K", "program": "The DFT code and BoltzTraP2 26.3.1"}, "notes": ["A carrier's mass is the harmonic mean over directions.", "The distance to the next band is the least at one k-point, among the states within 0.1 eV of the edge.", "The moments are held in their order, which a real crystal may have lost at 300 K. Another order, even of nearly the same energy, can halve or double a heavy mass.", "Values are capped at 50 mₑ. A heavier mass is only rough, and the interpolation's noise can make it far too light.", "These masses can depend strongly on the U, and with the same U two codes differed by a quarter in one of our tests. Real carriers in such a crystal may hop as small polarons, which are left out.", "The remaining notes are on the crystal's structure and ground state.", "Nearly all the compounds of Fr from which the hull is built are copies of like elements' compounds, so a missing competing phase is likelier than usual.", "In our tests on oxides, the gap in r²SCAN with a U missed measured ones by 0.5 eV on average, and was about as often too wide as too narrow.", "r²SCAN+U can choose the wrong magnetic order, or give one to a crystal that really has none."], "caution": "Some of these results are doubtful; see the notes after them.", "structure": {"cell": {"a": 4.843, "b": 4.917, "c": 9.747, "alpha": 89.72, "beta": 75.94, "gamma": 61.76}, "sites": [["Fr", "1a", 0, 0, 0], ["Ni", "1g", 0, 0.5, 0.5], ["Se", "2i", 0.462, 0.7654, 0.3231], ["O", "2i", 0.1116, 0.7547, 0.3776], ["O", "2i", 0.2438, 0.5248, 0.6208], ["O", "2i", 0.4052, 0.1103, 0.3715], ["O", "2i", 0.4267, 0.3063, 0.8498]], "relaxed_in": "r²SCAN+U (U = 2.4 eV on Ni)", "starting_structure": "a guess, made by putting other elements into another crystal's structure, with its cell estimated from like compounds, by learned potentials and a fit to DFT's volumes"}, "values": {"electron_mass_mₑ": 8.3, "electron_masses_by_direction_mₑ": {"at 5° from [110]": 3.2, "at 24° from [1−10]": 27, "at 10° from [1−1−1]": "over 50"}, "electron_density_of_states_mass_mₑ": 8.7, "effective_density_of_conduction_states_at_300_K_per_cm3": 6.4e+20, "distance_to_the_next_conduction_band_of_its_spin_eV": 1.97, "hole_mass_mₑ": 8.3, "hole_masses_by_direction_mₑ": {"at 15° from b": 4.7, "at 26° from [10−1]": 8.6, "at 20° from [1−11]": 31}, "hole_density_of_states_mass_mₑ": 7.7, "effective_density_of_valence_states_at_300_K_per_cm3": 5.3e+20, "distance_to_the_next_valence_band_of_its_spin_eV": 0.14}, "ground_state": {"method": "r²SCAN+U", "program": "dft", "energy_above_hull_meV_per_atom": 58, "magnetic_order": "antiferromagnetic", "kind_of_order_is_decided_in_this_method": false}, "notes_on_the_results": {"notes": ["Electrons: 3.16 mₑ at 5° from [110], 27.4 at 24° from [1−10] and 100 at 10° from [1−1−1], with a harmonic mean of 8.27. Their density-of-states mass, with all bands and valleys, is 8.69 mₑ. At the edge's own wavevector, the next band of its spin lies 2.00 eV higher. Among the states within 0.1 eV of the edge, that vertical distance falls to about 1.97 eV.", "The gap of these bands, 0.78 eV, is well under HSE06's, 2.21, but HSE06 can overstate the gaps of such compounds, so either may be the nearer.", "The magnetic cell is twice as large as the crystal's primitive cell. That folds the bands, so the next band can be the same one, brought from another wavevector.", "The remaining notes are on the crystal's structure and ground state.", "The crystal's relaxation began in space group R-3 with 12 atoms in the primitive cell, and didn't keep that symmetry.", "The magnetic order is undecided, since the lowest states are too close to rank with confidence."], "on_the_method": {"known_error": "We have no test on magnets or on bands as narrow as its electrons' and holes', whose masses depend strongly on the functional and the U, and whose real carriers often hop as small polarons."}}, "run_times": {"this_property": ["r²SCAN+U single point with band energies, 4 runs (24 atoms, 112 k-points, spin-polarised): from 4.2 min (bands at 71 k-points) to 5.4 min (bands at 320 k-points) on 16 vCPUs (Intel Xeon), summing to 19 min.", "BoltzTraP2, band interpolation and Boltzmann transport (24 atoms, 18 bands, 332 irreducible k-points): 6 s on 4 vCPUs (AMD EPYC).", "Together these used 5.2 vCPU-hours."]}}